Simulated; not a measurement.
{"material": "amorphous Sc₂Ti₂O₇ on monolayer MoS₂", "family": "amorphous insulators on monolayer channels", "design": {"channel": "MoS2", "host": "Ti", "guest": "Sc", "share": 0.5, "nitrogen": 0}, "what": "one periodic stack of amorphous Sc₂Ti₂O₇ and monolayer MoS₂, with two interfaces", "formula": "Mo12Sc22Ti22H8O81S24", "method": "A stack is periodic, with one perfect trigonal prismatic sheet of 12 formula units between the two faces of a film of the insulator. The film was melted and quenched alone by the learned potential PET-MAD, with every mass set to 25 u, and four hydrogens on each face, which extra anions balance (two H₂O in an oxide). Restraints kept it within 21 Å, the anions apart, and each hydrogen on an anion near its face. That potential, with D3's dispersion, laid the sheet on the film and set the stack's height. Then r²SCAN+rVV10 relaxed its atoms for up to about eight steps at Γ, and r²SCAN at one other k-point lined up the sheet and the film's middle by the potentials at their atoms. The insulator's edges are medians over 6 cells of the glass alone, which PET-MAD quenched and r²SCAN relaxed. They are from PBE0 with 1/ε∞ of exact exchange, in one snapshot of PET-MAD's zero-point and 300 K vibrations. The sheet is cut from the 2H crystal, as r²SCAN+rVV10 relaxes that. Its edges are the free sheet's in HSE06, each moved as spin–orbit coupling moves r²SCAN's. The code is our DFT code, but for the crystal, the spin–orbit shifts and the glass's ε∞, which are VASP's.", "check_against_measurements": {"summary": "This method failed its check, against 20 barriers for holes by photoemission on MoS₂ and WS₂ of one or more layers. A change of insulator was 1.31 eV off (root mean square), where 0.5 was allowed and predicting no change gives 1.28. The values were 1.0 eV off, and the worst, one each of TiO₂ and ZnO, 2.5 eV. Three changes of channel on silica were 0.95 eV off, against 0.57. Six conduction edges by internal photoemission were from 0.4 eV too low to 1.4 eV too high. These figures are from before hydrogen was tethered to the anions in the melt. The channel's gap, which the barrier for electrons subtracts, is unchecked, as are the density, the permittivity and the bonds.", "properties": {}}, "caveats": ["The barriers rest on the dipoles of the film's faces, which the potential and the assumed amount of hydrogen set, and the standard errors leave that out. The potential feels no long-range field, and nothing keeps a film unpolarised. So a stack's barriers are for the film's middle, between faces whose own can differ by 2 eV. An insulator that is grown on a sheet may meet it quite differently, and its screening of the sheet's gap isn't included.", "A stack has a gap if r²SCAN gives it over 0.3 eV at its one k-point. The others are averaged in, and the mean is unsound if they are the majority.", "By our own rule, a cell is partly crystallised if its cations' strongest Bragg peak is over half a perfect crystal's. Glassy ones have 0.15 to 0.4 of it, and some lie between.", "The hybrid's gaps of these glasses can miss those of real films by about 2 eV either way. Silica's is 9.9 eV against a measured 8.9 (Afanas'ev and Stesmans, 2000).", "The quick quench leaves defects in some films, such as molecules of water, or silicon with under four anions."], "against_photoemission": "This very pair wasn't compared. In the check's TiO₂ on monolayer MoS₂, the barrier for holes is within 0.1 eV of one group's measured value. In the check's TiO₂ on multilayer MoS₂, the barrier for holes is 2.49 eV above one group's measured value. Those two groups' measurements conflict by about 2.5 eV, once the calculated change with thickness is allowed for. This design may miss by another amount.", "this_stack": {"electron_barrier_ev": 1.473, "hole_barrier_ev": 1.527, "r2scan_gap_at_one_k_point_ev": 2.116}, "mean_of_all_stacks": {"electron_barrier_ev": 1.314, "hole_barrier_ev": 1.682, "percent_with_a_gap": 100.0}, "partly_crystallised": false, "strongest_bragg_peak_of_the_cations": 0.212, "closest_pair_across_without_hydrogen": {"atoms": "S–O", "angstrom": 3.17}, "hydrogens_on_no_anion": 0, "oxygens_with_two_or_more_hydrogens": 0, "quench_ps": 14.7, "structure_from_learned_potential": {"lattice_angstrom": [[11.0, 0.0, 0.0], [-5.5, 9.526, 0.0], [0.0, 0.0, 23.208]], "sites_fractional": [["Mo", 0.1544, 0.6954, 0.0712], ["S", 0.8219, 0.3608, 0.0033], ["S", 0.8201, 0.3599, 0.1377], ["Mo", 0.3217, 0.0278, 0.0698], ["S", 0.9882, 0.6935, 0.0037], ["S", 0.9871, 0.6949, 0.1377], ["Mo", 0.1552, 0.1945, 0.0696], ["S", 0.8228, 0.8609, 0.0023], ["S", 0.8212, 0.8611, 0.1367], ["Mo", 0.322, 0.526, 0.0697], ["S", 0.9887, 0.1947, 0.0027], ["S", 0.9878, 0.1926, 0.1371], ["Mo", 0.4883, 0.8623, 0.0687], ["S", 0.154, 0.5279, 0.0061], ["S", 0.1552, 0.5263, 0.137], ["Mo", 0.4881, 0.3599, 0.0698], ["S", 0.1546, 0.027, 0.0028], ["S", 0.1546, 0.0288, 0.1366], ["Mo", 0.6558, 0.6939, 0.069], ["S", 0.3221, 0.3601, 0.0026], ["S", 0.3223, 0.3607, 0.1368], ["Mo", 0.822, 0.0272, 0.0693], ["S", 0.4879, 0.6935, 0.002], ["S", 0.4881, 0.6966, 0.1343], ["Mo", 0.6548, 0.1937, 0.0698], ["S", 0.3195, 0.8596, 0.003], ["S", 0.3235, 0.8634, 0.1368], ["Mo", 0.8218, 0.527, 0.0704], ["S", 0.4887, 0.1939, 0.0026], ["S", 0.4885, 0.1942, 0.1371], ["Mo", 0.9879, 0.8606, 0.0701], ["S", 0.6557, 0.526, 0.0026], ["S", 0.6543, 0.5271, 0.1368], ["Mo", 0.9866, 0.3588, 0.0708], ["S", 0.6559, 0.0285, 0.0021], ["S", 0.6557, 0.0274, 0.1364], ["Sc", 0.4934, 0.2657, 0.4332], ["Ti", 0.3875, 0.4794, 0.7853], ["O", 0.4778, 0.4064, 0.5048], ["Ti", 0.066, 0.3524, 0.6997], ["O", 0.4554, 0.0059, 0.7528], ["Sc", 0.5825, 0.778, 0.7575], ["O", 0.2781, 0.1546, 0.4659], ["O", 0.3243, 0.161, 0.5882], ["O", 0.2351, 0.0484, 0.6896], ["O", 0.0591, 0.9321, 0.4717], ["Ti", 0.6137, 0.0902, 0.5548], ["O", 0.025, 0.4544, 0.3805], ["O", 0.2268, 0.8034, 0.6802], ["Sc", 0.4464, 0.4567, 0.3081], ["Ti", 0.1753, 0.0745, 0.533], ["O", 0.8935, 0.8576, 0.2902], ["O", 0.3626, 0.3081, 0.7453], ["O", 0.9721, 0.2991, 0.6163], ["O", 0.5709, 0.5848, 0.7586], ["O", 0.3939, 0.0702, 0.3899], ["O", 0.2963, 0.6969, 0.2596], ["O", 0.0376, 0.1496, 0.2777], ["O", 0.1111, 0.6857, 0.7804], ["O", 0.1371, 0.0758, 0.3678], ["O", 0.4568, 0.0149, 0.6263], ["O", 0.2716, 0.8773, 0.4703], ["O", 0.9992, 0.8181, 0.7231], ["O", 0.7219, 0.9685, 0.2965], ["Ti", 0.9922, 0.6365, 0.3831], ["O", 0.4006, 0.8162, 0.3567], ["O", 0.9759, 0.6126, 0.5877], ["O", 0.7013, 0.7058, 0.6106], ["Ti", 0.5484, 0.0311, 0.8223], ["O", 0.9567, 0.4564, 0.6997], ["Sc", 0.7999, 0.3322, 0.7691], ["O", 0.5479, 0.6577, 0.3579], ["Ti", 0.9532, 0.6308, 0.7289], ["Ti", 0.8248, 0.8132, 0.4636], ["O", 0.5224, 0.9154, 0.5078], ["Ti", 0.3485, 0.7432, 0.5205], ["O", 0.5436, 0.6391, 0.2529], ["O", 0.9797, 0.3226, 0.7768], ["Sc", 0.2947, 0.8678, 0.2967], ["O", 0.2107, 0.9724, 0.2619], ["O", 0.7089, 0.4458, 0.5661], ["O", 0.14, 0.8131, 0.3646], ["O", 0.7092, 0.1964, 0.833], ["O", 0.3902, 0.6388, 0.8088], ["O", 0.2437, 0.448, 0.2974], ["Sc", 0.6419, 0.8087, 0.5595], ["Ti", 0.1424, 0.4997, 0.4486], ["O", 0.7926, 0.905, 0.7381], ["O", 0.8059, 0.563, 0.6683], ["Sc", 0.0334, 0.3243, 0.3156], ["O", 0.2456, 0.4089, 0.4248], ["O", 0.3063, 0.3596, 0.8511], ["O", 0.6806, 0.2299, 0.6187], ["Ti", 0.6563, 0.0986, 0.3077], ["O", 0.9158, 0.5621, 0.3116], ["O", 0.4999, 0.969, 0.2684], ["O", 0.5926, 0.2335, 0.2851], ["O", 0.828, 0.2726, 0.299], ["Sc", 0.6253, 0.4648, 0.7114], ["O", 0.9453, 0.0039, 0.6294], ["Sc", 0.835, 0.2542, 0.4262], ["O", 0.1924, 0.5267, 0.6493], ["Ti", 0.5942, 0.1233, 0.6866], ["Sc", 0.1782, 0.169, 0.8055], ["Ti", 0.3166, 0.2443, 0.6685], ["O", 0.2144, 0.0222, 0.8175], ["O", 0.3508, 0.6666, 0.4501], ["O", 0.4935, 0.3794, 0.6415], ["O", 0.1838, 0.5509, 0.5298], ["Ti", 0.745, 0.4011, 0.321], ["O", 0.5301, 0.1899, 0.5138], ["Ti", 0.2073, 0.9705, 0.4176], ["Ti", 0.8036, 0.6295, 0.587], ["O", 0.2604, 0.7933, 0.5771], ["O", 0.1169, 0.9152, 0.5796], ["O", 0.8108, 0.5252, 0.7764], ["O", 0.0509, 0.6169, 0.4564], ["O", 0.8724, 0.7117, 0.5177], ["O", 0.4658, 0.3978, 0.3889], ["O", 0.4292, 0.6944, 0.5793], ["Ti", 0.1881, 0.1102, 0.2888], ["O", 0.7474, 0.138, 0.7209], ["O", 0.037, 0.1375, 0.7375], ["O", 0.4592, 0.763, 0.6943], ["O", 0.9897, 0.1036, 0.8502], ["O", 0.4109, 0.9747, 0.876], ["Sc", 0.4605, 0.935, 0.423], ["Sc", 0.8682, 0.4188, 0.6177], ["O", 0.8549, 0.6752, 0.4037], ["Ti", 0.2664, 0.9466, 0.6278], ["Sc", 0.4649, 0.5544, 0.4354], ["O", 0.8327, 0.9454, 0.5139], ["O", 0.1032, 0.1905, 0.5345], ["O", 0.6523, 0.0835, 0.3871], ["Sc", 0.2253, 0.9047, 0.7573], ["O", 0.1964, 0.3001, 0.6497], ["O", 0.6162, 0.28, 0.7239], ["O", 0.2244, 0.4449, 0.7463], ["Sc", 0.5133, 0.7855, 0.297], ["Sc", 0.1151, 0.2108, 0.4369], ["O", 0.3536, 0.2604, 0.2775], ["O", 0.6528, 0.4941, 0.3024], ["O", 0.8184, 0.887, 0.3922], ["Sc", 0.1598, 0.3935, 0.5766], ["Ti", 0.9573, 0.9611, 0.6998], ["O", 0.9545, 0.1792, 0.3811], ["Sc", 0.0747, 0.7485, 0.5227], ["Sc", 0.8883, 0.1043, 0.5698], ["Sc", 0.7513, 0.6945, 0.335], ["O", 0.6353, 0.7049, 0.4808], ["Ti", 0.8935, 0.9988, 0.326], ["Sc", 0.8478, 0.0891, 0.7879], ["O", 0.6391, 0.9309, 0.8177], ["O", 0.6892, 0.9951, 0.5982], ["O", 0.1388, 0.4624, 0.88], ["Sc", 0.168, 0.5485, 0.8061], ["Ti", 0.3199, 0.7105, 0.6446], ["O", 0.7189, 0.355, 0.3984], ["O", 0.7685, 0.176, 0.5115], ["O", 0.0162, 0.3247, 0.4779], ["Ti", 0.5168, 0.324, 0.5601], ["H", 0.4994, 0.2221, 0.2782], ["H", 0.26, 0.5411, 0.2853], ["H", 0.5601, 0.6322, 0.2128], ["H", 0.2765, 0.6729, 0.2202], ["H", 0.2535, 0.3942, 0.8744], ["H", 0.1277, 0.4869, 0.9188], ["H", 0.9782, 0.1015, 0.8914], ["H", 0.3364, 0.9976, 0.8708]]}, "structure_after_r2scan": {"lattice_angstrom": [[11.0, 0.0, 0.0], [-5.5, 9.526, 0.0], [0.0, 0.0, 23.208]], "sites_fractional": [["Mo", 0.1634, 0.7783, 0.0681], ["S", 0.8295, 0.4428, 0.0001], ["S", 0.8299, 0.443, 0.1352], ["Mo", 0.3301, 0.1102, 0.0686], ["S", 0.9972, 0.7778, 0.0005], ["S", 0.9964, 0.7766, 0.1358], ["Mo", 0.1631, 0.2768, 0.0681], ["S", 0.8305, 0.9439, 0.0006], ["S", 0.829, 0.9428, 0.1355], ["Mo", 0.3306, 0.6102, 0.0674], ["S", 0.996, 0.2756, 0.0007], ["S", 0.996, 0.2767, 0.1355], ["Mo", 0.4964, 0.9435, 0.0677], ["S", 0.1637, 0.6119, 0.0009], ["S", 0.1623, 0.6095, 0.134], ["Mo", 0.496, 0.4427, 0.0675], ["S", 0.1634, 0.1099, 0.001], ["S", 0.1631, 0.1102, 0.1359], ["Mo", 0.6633, 0.777, 0.0674], ["S", 0.3295, 0.443, 0.0003], ["S", 0.3298, 0.4434, 0.1351], ["Mo", 0.8294, 0.1097, 0.0681], ["S", 0.4966, 0.7772, 1.0], ["S", 0.4969, 0.7773, 0.1348], ["Mo", 0.663, 0.2766, 0.0678], ["S", 0.3297, 0.9445, 0.0008], ["S", 0.3308, 0.9436, 0.1357], ["Mo", 0.8311, 0.6102, 0.0675], ["S", 0.4958, 0.2757, 0.0005], ["S", 0.4972, 0.2773, 0.1356], ["Mo", 0.9963, 0.9432, 0.0684], ["S", 0.6635, 0.6098, 0.0002], ["S", 0.6644, 0.61, 0.1339], ["Mo", 0.9956, 0.4426, 0.0676], ["S", 0.6629, 0.1098, 0.0004], ["S", 0.6628, 0.11, 0.1354], ["Sc", 0.4999, 0.2339, 0.4275], ["Ti", 0.3687, 0.4387, 0.7916], ["O", 0.4643, 0.3975, 0.5149], ["Ti", 0.0775, 0.3521, 0.7029], ["O", 0.445, 0.9888, 0.7506], ["Sc", 0.5747, 0.7346, 0.7654], ["O", 0.2887, 0.1416, 0.4634], ["O", 0.3265, 0.1424, 0.5892], ["O", 0.2534, 0.0291, 0.6879], ["O", 0.0549, 0.9461, 0.4658], ["Ti", 0.616, 0.0743, 0.5542], ["O", 0.0234, 0.43, 0.381], ["O", 0.2223, 0.782, 0.6765], ["Sc", 0.4438, 0.4399, 0.3113], ["Ti", 0.1845, 0.0639, 0.5298], ["O", 0.882, 0.8337, 0.2885], ["O", 0.3286, 0.2659, 0.752], ["O", 0.9787, 0.2915, 0.6152], ["O", 0.5487, 0.5363, 0.7586], ["O", 0.3855, 0.0421, 0.3836], ["O", 0.2873, 0.6819, 0.2612], ["O", 0.0287, 0.1291, 0.275], ["O", 0.12, 0.6723, 0.7787], ["O", 0.1395, 0.0656, 0.3635], ["O", 0.4589, 0.9816, 0.6258], ["O", 0.2601, 0.8685, 0.4682], ["O", 0.9985, 0.7879, 0.7163], ["O", 0.7124, 0.9472, 0.2993], ["Ti", 0.992, 0.613, 0.3835], ["O", 0.3897, 0.7901, 0.3573], ["O", 0.9799, 0.5876, 0.5875], ["O", 0.7534, 0.7242, 0.6189], ["Ti", 0.5479, 0.002, 0.8166], ["O", 0.958, 0.4343, 0.7023], ["Sc", 0.7962, 0.2987, 0.7723], ["O", 0.5471, 0.6372, 0.3596], ["Ti", 0.957, 0.6044, 0.7299], ["Ti", 0.8346, 0.8025, 0.4639], ["O", 0.5185, 0.8993, 0.5099], ["Ti", 0.366, 0.7137, 0.5271], ["O", 0.5196, 0.6138, 0.2516], ["O", 0.9615, 0.2519, 0.7636], ["Sc", 0.2905, 0.855, 0.2981], ["O", 0.205, 0.9569, 0.2596], ["O", 0.7069, 0.4359, 0.5673], ["O", 0.1319, 0.7931, 0.3639], ["O", 0.6764, 0.1762, 0.8362], ["O", 0.4166, 0.6103, 0.8266], ["O", 0.2383, 0.4273, 0.2976], ["Sc", 0.6654, 0.7995, 0.5644], ["Ti", 0.1475, 0.4752, 0.4479], ["O", 0.7644, 0.8549, 0.7292], ["O", 0.8113, 0.5379, 0.6678], ["Sc", 0.0277, 0.3035, 0.3141], ["O", 0.2501, 0.39, 0.4224], ["O", 0.2738, 0.3161, 0.8559], ["O", 0.6734, 0.2103, 0.6196], ["Ti", 0.6461, 0.0781, 0.31], ["O", 0.9164, 0.5412, 0.3116], ["O", 0.494, 0.9493, 0.269], ["O", 0.5833, 0.2137, 0.2881], ["O", 0.8205, 0.2506, 0.2996], ["Sc", 0.6348, 0.4459, 0.7121], ["O", 0.9581, 0.0052, 0.6264], ["Sc", 0.8358, 0.2344, 0.4243], ["O", 0.2049, 0.518, 0.6512], ["Ti", 0.5835, 0.0989, 0.6879], ["Sc", 0.1558, 0.1194, 0.8103], ["Ti", 0.3109, 0.2192, 0.673], ["O", 0.2067, 0.9827, 0.822], ["O", 0.3642, 0.6549, 0.4526], ["O", 0.4865, 0.3548, 0.6474], ["O", 0.2001, 0.5237, 0.5302], ["Ti", 0.743, 0.3835, 0.3195], ["O", 0.5333, 0.1798, 0.5128], ["Ti", 0.2014, 0.9548, 0.4141], ["Ti", 0.8207, 0.618, 0.5859], ["O", 0.2667, 0.7677, 0.5747], ["O", 0.1271, 0.8977, 0.5731], ["O", 0.8134, 0.4999, 0.777], ["O", 0.0611, 0.5963, 0.456], ["O", 0.8937, 0.7061, 0.5176], ["O", 0.4776, 0.3806, 0.393], ["O", 0.4525, 0.6844, 0.5889], ["Ti", 0.1854, 0.0978, 0.285], ["O", 0.7149, 0.0913, 0.7294], ["O", 0.0222, 0.0491, 0.7409], ["O", 0.4376, 0.7347, 0.7123], ["O", 0.9648, 0.0594, 0.8517], ["O", 0.388, 0.8943, 0.8631], ["Sc", 0.4463, 0.9027, 0.425], ["Sc", 0.863, 0.3946, 0.6188], ["O", 0.8577, 0.6546, 0.4061], ["Ti", 0.2708, 0.9281, 0.6236], ["Sc", 0.4722, 0.5351, 0.4396], ["O", 0.8369, 0.9347, 0.5134], ["O", 0.1175, 0.1843, 0.5361], ["O", 0.6404, 0.0644, 0.3898], ["Sc", 0.2219, 0.8863, 0.7545], ["O", 0.1898, 0.2821, 0.6599], ["O", 0.6217, 0.2627, 0.7254], ["O", 0.2211, 0.452, 0.7592], ["Sc", 0.5049, 0.7644, 0.2978], ["Sc", 0.114, 0.1867, 0.4349], ["O", 0.3546, 0.2469, 0.2772], ["O", 0.651, 0.479, 0.3015], ["O", 0.8171, 0.8648, 0.3917], ["Sc", 0.1733, 0.3759, 0.5819], ["Ti", 0.9247, 0.9025, 0.688], ["O", 0.951, 0.1564, 0.3793], ["Sc", 0.0877, 0.7214, 0.5228], ["Sc", 0.8985, 0.1016, 0.5656], ["Sc", 0.7518, 0.6749, 0.3381], ["O", 0.6456, 0.6874, 0.4869], ["Ti", 0.8868, 0.9776, 0.324], ["Sc", 0.8451, 0.0361, 0.7793], ["O", 0.6436, 0.9063, 0.8175], ["O", 0.7003, 0.9868, 0.5971], ["O", 0.131, 0.4664, 0.8782], ["Sc", 0.2311, 0.6029, 0.8201], ["Ti", 0.33, 0.701, 0.6503], ["O", 0.7229, 0.3391, 0.397], ["O", 0.7701, 0.1645, 0.5108], ["O", 0.017, 0.2996, 0.4751], ["Ti", 0.5139, 0.3074, 0.5615], ["H", 0.4923, 0.2075, 0.2804], ["H", 0.2545, 0.5203, 0.2859], ["H", 0.553, 0.6104, 0.2137], ["H", 0.2666, 0.6585, 0.221], ["H", 0.2225, 0.3541, 0.877], ["H", 0.0614, 0.4353, 0.9081], ["H", 0.9332, 0.0209, 0.8895], ["H", 0.3224, 0.9298, 0.8661]]}, "definitions": "The barrier for holes is the channel's valence edge less the insulator's, and that for electrons is the insulator's conduction edge less the channel's. By our own rule, the glass's valence edge passes over one filled level for every 20 anions, which in oxides usually puts it 0.2 to 0.7 eV under the highest, and with nitrogen can put it further. Its conduction edge passes over up to as many empty levels that are spread over fewer than ten atoms.", "run_times": ["r²SCAN and HSE06 on the channel in our DFT code, 2 runs (3 to 12 atoms): 8 to 30 s each on 16 vCPUs (AMD EPYC, Intel Xeon).", "melt, quench and vibrations of the glass with PET-MAD, 6 runs (110 atoms): 2,311 to 3,301 s each on 4 vCPUs (AMD EPYC).", "r²SCAN relaxation of the glass in our DFT code, 6 runs (110 atoms): 186 to 826 s each on 16 vCPUs (AMD EPYC, Intel Xeon).", "levels of the glass in our DFT code, once with HSE06 and twice with dielectric-dependent PBE0, 6 runs (110 atoms): 238 to 871 s each on 16 vCPUs (AMD EPYC, Intel Xeon).", "melt and quench of the film with PET-MAD, 16 runs (133 atoms): 945 to 2,440 s each on 4 vCPUs (AMD EPYC, Intel Xeon).", "relaxation of the sheet on the film with PET-MAD and D3, 16 runs (169 atoms): 344 to 1,598 s each on 4 vCPUs (AMD EPYC, Intel Xeon).", "r²SCAN+rVV10 relaxation of the stack in our DFT code, 16 runs (169 atoms): 71 to 302 s each on 16 vCPUs (AMD EPYC, Intel Xeon)."]}